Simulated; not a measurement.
{"formula": "K2Ti2O5", "space_group": "C2/m", "property": "orbital make-up of the electronic states", "method": {"name": "r²SCAN, with Löwdin's projections of the states", "program": "our DFT code", "known_error": "In our tests on 61 crystals, our DFT code and VASP agreed within 0.05 eV on a centre and 1 point on a share nine times in ten, but another choice of orbitals often changes a share by 10 to 60% of itself, and typically moves a centre by 0.1 eV, or by 0.3 for an early metal's d and 0.7 for a metal's p."}, "notes": ["Our DFT code projects the states on free atoms' orbitals, made orthogonal by Löwdin's method, and our own script averages over energy, so counts and shares are approximate.", "A shell's centre is the mean energy of the middle 80% of its filled states, over all its element's atoms, and its marks are the means around their 10% and 90% points. Its count includes its share of the bonds, so a formally empty shell has one too.", "What a shell has below the lowest energy that is counted, as in the 2s bands of N, O and F, is left out, so its count can be short.", "Energies are from the valence-band top, and states are counted down to −12 eV, or −17 for K 3p. A shell may have gaps between its marks, so its centre is a mean and needn't be a level. Weight in a distant band can pull a mark far out, and the centre too.", "The shares of the highest filled and the lowest empty state are means over any states that are degenerate with them. Those within 0.3 eV can differ, since a flatter band nearby can outweigh that state.", "The rest of the states lies in shells that aren't named, such as most elements' outer s, or in no orbital, as between the atoms. Most metals' empty p shells aren't projected on, so their neighbours' counts and shares take in part of that weight.", "The remaining notes are on the crystal's structure and ground state.", "In a wide-gap oxide of Ti, V, Nb, Ta, Mo or W, the gap in r²SCAN is typically 0 to 15% below the measured edge of absorption, by our tests."], "values": {"filled_shells": {"K 3p": {"electrons_per_atom": 6.0, "centre_eV": -11.63, "lower_mark_eV": -11.9, "upper_mark_eV": -11.4}, "Ti 3d": {"electrons_per_atom": 2.1, "centre_eV": -2.35, "lower_mark_eV": -3.6, "upper_mark_eV": -1.0}, "O 2p": {"electrons_per_atom": 5.0, "centre_eV": -1.63, "lower_mark_eV": -3.4, "upper_mark_eV": -0.4}}, "shares_within_0.3_eV_of_the_valence_band_top_percent": {"O 2p": 96, "Ti 3d": 2, "the rest": 2}, "shares_within_0.3_eV_of_the_conduction_band_bottom_percent": {"Ti 3d": 94, "O 2p": 5, "the rest": 1}, "shares_of_the_highest_filled_state_percent": {"O 2p": 98, "the rest": 1}, "shares_of_the_lowest_empty_state_percent": {"Ti 3d": 93, "O 2p": 6, "the rest": 1}}, "structure": {"cell": {"a": 11.369, "b": 3.782, "c": 6.619, "beta": 99.8}, "sites": [["K", "4i", 0.4042, 0, 0.6511], ["Ti", "4i", 0.1476, 0, 0.9066], ["O", "2a", 0, 0, 0], ["O", "4i", 0.1255, 0, 0.6443], ["O", "4i", 0.3226, 0, 0.014]], "relaxed_in": "r²SCAN", "starting_structure": "a calculated one from the Materials Project"}, "ground_state": {"method": "r²SCAN", "program": "our DFT code", "energy_above_hull_meV_per_atom": 0, "magnetic_order": "none"}, "notes_on_the_results": {"notes": ["The highest energy at which K 3p holds most of the states is −11.37 eV, and the next band begins 7.25 eV above that."]}, "run_times": {"this_property": ["Our DFT code, r²SCAN single point with density of states (9 atoms, 196 k-points, 2,304-point k-mesh for the density of states): 27 s on 16 vCPUs (AMD EPYC)."]}}